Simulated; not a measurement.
{"formula": "WFe2", "space_group": "Fd-3m", "property": "magnetocrystalline anisotropy and orbital moments", "method": {"name": "r²SCAN with spin–orbit coupling, by second variation with a local stand-in for r²SCAN's exchange–correlation kernel in the spins' response", "program": "dft", "known_error": "We haven't tested its orbital moments against measurements."}, "notes": ["Orbital moments are means over a site's atoms, within atomic spheres, in second variation, and positive where parallel to the atom's spin.", "The finest k-mesh has 512 points, with 54 empty bands and a smearing of 0.1 eV.", "The remaining notes are on the crystal's structure and ground state.", "r²SCAN puts the magnetic metals Cr, Fe and Co too low in energy beside many of their compounds, so one that has been made can seem unstable, most of all where that element is among its competing phases.", "r²SCAN can give a metal moments that are too large, or that the real one lacks, and can choose the wrong order."], "caution": "The crystal's structure or ground state is in some doubt; see the notes after the results.", "structure": {"origin_choice": 2, "cell": {"a": 6.75}, "sites": [["W", "8a", 0.125, 0.125, 0.125], ["Fe", "16d", 0.5, 0.5, 0.5]], "relaxed_in": "r²SCAN", "starting_structure": "a calculated one from the Open Quantum Materials Database"}, "values": {"anisotropy_constant_MJ_per_m3": null, "spin_magnetisation_T": 1.5, "orbital_moments_μB": {"spins along a": {"W": -0.032, "Fe": 0.082}}}, "ground_state": {"method": "r²SCAN", "program": "dft", "energy_above_hull_meV_per_atom": 141, "magnetic_order": "ferromagnetic"}, "notes_on_the_results": {"notes": ["Spin–orbit coupling is added to the collinear state by second variation. In r²SCAN the spin moments within atomic spheres are W 0.08, Fe 2.54 μB.", "The crystal and its order are cubic, so to second order in the coupling no direction is favoured. The fourth-order constant that is left isn't calculated. In a metal it is usually some hundredths of a MJ/m³, but can be much more where an atom has a large orbital moment.", "The remaining notes are on the crystal's structure and ground state.", "Another structure of this formula, one from the Materials Project in space group P6_3/mmc, lies 9 meV per atom below the crystal."]}, "run_times": {"this_property": ["r²SCAN single point with force-theorem magnetic anisotropy (6 atoms, 8×8×8 k-mesh, spin-polarised): 21 s on 4 vCPUs (Intel Xeon)."]}}